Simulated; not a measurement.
{"formula": "Lu4Hf3O12", "space_group": "P-1", "property": "Seebeck coefficient against doping and temperature", "of": {"carriers": "holes"}, "method": {"name": "Boltzmann equation at a constant relaxation time, on HSE06's bands with spin–orbit coupling, as our own script fitted them to its levels and r²SCAN's", "program": "The DFT code and BoltzTraP2 26.3.1", "known_error": "In our only tests with gaps over 1 eV in r²SCAN, on three oxides and TiCoSb, whose gaps reach 2.2 eV, it fell short of all 14 measured coefficients, typically by a third."}, "notes": ["BoltzTraP2 interpolated the bands from 254 k-points that symmetry leaves distinct, and misses further points near the edges by about 1 meV.", "Each mass is that of one parabolic band with as many holes and the same conductivity or Seebeck coefficient.", "The values without an axis are for grains of all orientations side by side. In so low a symmetry the axes are the conductivity's principal ones, which are found anew at each doping and temperature.", "While one sign of carrier conducts, the coefficient depends on how the relaxation time changes with energy, and not on its length. The second set of values has scattering in proportion to the density of states, which in doped crystals missed measurements by more, nearly always falling short, and sometimes had the wrong sign.", "Doping only moves the Fermi level in the static crystal's bands, which is crude at 10²¹ per cm³. Phonon drag and polarons are left out, and whether the crystal can be so doped or so heated isn't calculated.", "The remaining notes are on the crystal's structure and ground state.", "The gap in r²SCAN is typically 20 to 30% too narrow, by our tests.", "With spin–orbit coupling a gap in r²SCAN is usually too narrow, so it needn't be nearer the real one than the gap without."], "caution": "Some of these results are doubtful; see the notes after them.", "structure": {"cell": {"a": 6.237, "b": 6.259, "c": 6.438, "alpha": 99.86, "beta": 98.75, "gamma": 99.48}, "sites": [["Lu", "2i", 0.3063, 0.1349, 0.6112], ["Lu", "2i", 0.3882, 0.6986, 0.8662], ["Hf", "1a", 0, 0, 0], ["Hf", "2i", 0.1509, 0.6039, 0.3291], ["O", "2i", 0.0284, 0.6771, 0.8864], ["O", "2i", 0.0822, 0.9185, 0.3075], ["O", "2i", 0.1721, 0.4267, 0.5736], ["O", "2i", 0.3157, 0.0699, 0.941], ["O", "2i", 0.4142, 0.5812, 0.1787], ["O", "2i", 0.4149, 0.8116, 0.5681]], "relaxed_in": "r²SCAN", "starting_structure": "a guess, made by putting other elements into another crystal's structure, and relaxing or resizing it with learned potentials"}, "values": {"net_doping_per_cm3": [1e+18, 1e+19, 1e+20, 1e+21], "seebeck_coefficient_microvolt_per_K": {"300 K": [687, 489, 295, 126], "600 K": [784, 586, 388, 196], "900 K": [833, 635, 437, 241]}, "seebeck_coefficient_with_scattering_by_density_of_states_microvolt_per_K": {"300 K": [588, 390, 199, 39], "600 K": [708, 510, 312, 124], "900 K": [772, 573, 375, 182]}, "seebeck_coefficient_by_axis_microvolt_per_K": {"best conducting": {"300 K": [681, 483, 290, 122], "600 K": [777, 579, 381, 189], "900 K": [827, 628, 430, 235]}, "second": {"300 K": [680, 482, 289, 121], "600 K": [784, 585, 388, 197], "900 K": [837, 638, 440, 245]}, "third": {"300 K": [717, 519, 324, 145], "600 K": [800, 602, 404, 208], "900 K": [841, 643, 444, 247]}}, "conductivity_over_relaxation_time_1e18_per_ohm_m_s": {"300 K": [0.0095, 0.094, 0.9, 6.5], "600 K": [0.0044, 0.044, 0.43, 3.7], "900 K": [0.0028, 0.028, 0.28, 2.6]}, "conductivity_over_relaxation_time_by_axis_1e18_per_ohm_m_s": {"best conducting": {"300 K": [0.014, 0.14, 1.3, 9.3], "600 K": [0.0062, 0.062, 0.61, 5.2], "900 K": [0.0038, 0.038, 0.38, 3.5]}, "second": {"300 K": [0.0098, 0.097, 0.92, 6.5], "600 K": [0.0044, 0.044, 0.43, 3.7], "900 K": [0.0028, 0.028, 0.28, 2.6]}, "third": {"300 K": [0.0047, 0.047, 0.46, 3.8], "600 K": [0.0027, 0.027, 0.26, 2.3], "900 K": [0.0018, 0.018, 0.18, 1.6]}}, "fermi_level_below_the_valence_band_top_eV": {"300 K": [-0.14, -0.08, -0.02, 0.05], "600 K": [-0.37, -0.25, -0.13, 0.0], "900 K": [-0.62, -0.44, -0.26, -0.07]}, "conductivity_mass_in_electron_masses": {"300 K": [3.0, 3.0, 3.1, 4.3], "600 K": [6.4, 6.4, 6.5, 7.5], "900 K": [10, 10, 10, 11]}, "seebeck_mass_in_electron_masses": {"300 K": [4.5, 4.5, 4.6, 4.8], "600 K": [4.7, 4.7, 4.7, 4.6], "900 K": [4.6, 4.6, 4.6, 4.5]}, "highest_power_factor_over_relaxation_time_1e10_W_per_m_K2_s": {"300 K": 11, "600 K": 14, "900 K": 15}, "doping_at_that_power_factor_per_cm3": {"300 K": 5e+20, "600 K": 1e+21, "900 K": 1e+21}, "seebeck_coefficient_at_that_power_factor_microvolt_per_K": {"300 K": 170, "600 K": 196, "900 K": 241}, "gap_of_these_bands_eV": 6.17}, "ground_state": {"method": "r²SCAN", "program": "dft", "energy_above_hull_meV_per_atom": 0, "magnetic_order": "none"}, "notes_on_the_results": {"notes": ["The bands are r²SCAN's, corrected by a fit to HSE06's own levels at 64 k-points. Near the edges the fit misses a point that is left out of it by about 27 meV, on average.", "The bands have a gap of 6.17 eV, against a gap of 4.89 eV in r²SCAN with spin–orbit coupling.", "Within 0.3 eV of their top, the valence bands have maxima at a point near k = (0.05, 0.37, −0.27) (2 valleys), at Γ (one valley, 0.02 eV lower), at Γ (one valley, 0.07 eV lower), at a point near k = (0.1, 0.38, −0.48) (2 valleys, 0.18 eV lower) and further off at other points. Here k is in the reciprocal axes of the conventional cell. Near the valence band's top the fit misses one of HSE06's own levels by 95 meV, so a valley there may be only the fit's, and the holes' masses and coefficients may be well off. Valleys with a barrier of under 15 meV between them count as one.", "The highest power factor is sought among the dopings of 10¹⁷ to 10²¹ per cm³ that give the coefficient the carriers' own sign, and leave the Fermi level within 0.5 eV of the gap. At 600 and 900 K it is still rising at one of those limits."]}, "run_times": {"this_property": ["r²SCAN+SOC single point with band energies, 9 runs (19 atoms, 48 k-points): from 23 s (bands at 7 k-points) to 46 s (bands at 45 k-points) on 16 vCPUs (AMD EPYC), summing to 5.9 min.", "Gaussian-process model of a hybrid's correction to the bands, 5 runs: 1 to 5 s each on 4 vCPUs (AMD EPYC), summing to 15 s.", "HSE06+SOC single point with band energies, 9 runs (19 atoms, 18 k-points, bands at 6 k-points, light settings): 81 to 89 s each on 32 vCPUs (AMD EPYC), summing to 13 min.", "BoltzTraP2, band interpolation and Boltzmann transport (19 atoms, 19 bands, 254 irreducible k-points): 13 s on 4 vCPUs (AMD EPYC).", "BoltzTraP2, band interpolation and search for valleys (19 atoms, 19 bands, 254 irreducible k-points): 5 s on 4 vCPUs (AMD EPYC).", "Together these used 8.4 vCPU-hours."]}}